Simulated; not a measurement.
{"formula": "Zr5Ru6In", "space_group": "Immm", "property": "electric field gradients and quadrupole couplings", "method": {"name": "r²SCAN", "program": "dft", "known_error": "In our tests on 74 crystals, 83 quadrupole couplings of various elements lay typically 10% from the measured ones, and within 25% four times in five, though small ones can be far off."}, "notes": ["The gradients are for atoms at rest. Vzz is the tensor's principal value of largest size. A coupling is the size of eQVzz/h, for the isotope's tabulated quadrupole moment Q (Stone, IAEA, INDC(NDS)-0833, 2021). A site's number counts its element's sites in the structure's order.", "Spin–orbit coupling is left out, which can move the gradients at and beside In. In our tests it moved some heavy elements' by next to nothing, and Bi's in Bi₂Se₃ by over half."], "caution": "Some of these results are doubtful; see the notes after them.", "structure": {"cell": {"a": 4.587, "b": 6.517, "c": 13.755}, "sites": [["Zr", "2a", 0, 0, 0], ["Zr", "4i", 0, 0, 0.3409], ["Zr", "4j", 0.5, 0, 0.169], ["Ru", "4h", 0, 0.2601, 0.5], ["Ru", "8l", 0, 0.2456, 0.1694], ["In", "2d", 0.5, 0, 0.5]], "relaxed_in": "r²SCAN", "starting_structure": "a guess, made by putting other elements into a known structure and scaling its cell"}, "values": {"sites": {"Zr1": {"Vzz_1e21_V_per_m2": -3.7, "asymmetry": 0.47, "isotope": "91Zr", "quadrupole_coupling_size_MHz": 15.7, "highest_NQR_line_MHz": 4.54}, "Zr2": {"Vzz_1e21_V_per_m2": 1.5, "asymmetry": 0.14, "isotope": "91Zr", "quadrupole_coupling_size_MHz": 6.38, "highest_NQR_line_MHz": 1.91}, "Zr3": {"Vzz_1e21_V_per_m2": 0.23, "asymmetry": 0.11, "isotope": "91Zr", "quadrupole_coupling_size_MHz": 0.974, "highest_NQR_line_MHz": 0.291}, "Ru1": {"Vzz_1e21_V_per_m2": 3.34, "asymmetry": 0.47, "isotope": "101Ru", "quadrupole_coupling_size_MHz": 37.1, "highest_NQR_line_MHz": 10.7}, "Ru2": {"Vzz_1e21_V_per_m2": -2.19, "asymmetry": 0.34, "isotope": "101Ru", "quadrupole_coupling_size_MHz": 24.4, "highest_NQR_line_MHz": 7.15}, "In": {"Vzz_1e21_V_per_m2": -1.01, "asymmetry": 0.42, "Vzz_axis": "along a", "isotope": "115In", "quadrupole_coupling_size_MHz": 18.8, "highest_NQR_line_MHz": 3.09}}}, "ground_state": {"method": "r²SCAN", "program": "dft", "energy_above_hull_meV_per_atom": 0, "magnetic_order": "none"}, "notes_on_the_results": {"notes": ["At In, a coarser mesh of k-points changes the gradient by 5%.", "By Löwdin's projections, In's p orbital along the axis of Vzz holds 0.81 electrons, and the two across it 0.81 each on average. These counts move charge from anions to cations, so they compare only between sites with like neighbours, and to about 0.03 electron. In our tests an imbalance of under 0.2 electron followed the gradient poorly.", "At Zr1, Zr2, Zr3, Ru1 and Ru2, a coarser mesh of k-points may change the gradient by up to a quarter, or by 0.04 × 10²¹ V/m² where it is small."]}, "run_times": {"this_property": ["r²SCAN single point with electric field gradients, 2 runs (12 atoms): 9 s (480 k-points) and 35 s (960 k-points) on 16 vCPUs.", "r²SCAN single point (12 atoms, 480 k-points): 12 s on 16 vCPUs (AMD EPYC).", "Together these used 15 vCPU-minutes."]}}